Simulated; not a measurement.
{"formula": "FeNi2", "space_group": "C2/m", "property": "surface energy and work function", "of": {"face": "(0 0 1)", "terminations": ["Fe, with Ni at 0.69 Å beneath it as cut", "Ni, with Fe at 0.86 Å beneath it as cut"]}, "method": {"name": "r²SCAN on a slab", "program": "dft", "known_error": "In our r²SCAN tests on four faces of Fe and Ni, work functions were 0.25 to 1.0 eV too low, and Fe's mean surface energy matched measurement; other magnets' are untested."}, "notes": ["The slab was started in the crystal's magnetic order, and no other was tried at the face.", "The surface stress is rough: in our test on one face of a metal, it went from 0.8 to 1.9 N/m with the mesh and the thickness.", "The moments are sizes, for each element's outermost atoms, however deep those lie. Each is within a sphere whose radius is about 0.4 of its atom's shortest bond, so a change in that bond at the face changes the value by that alone.", "The cut breaks 36.0 Fe–Ni (2.48 to 2.56 Å), 21.6 Ni–Ni (2.49 to 2.50 Å) and 14.4 Fe–Fe (2.63 Å) bonds per nm², for the two new faces together.", "The slab's two sides differ, so its energy and stress are their means, and any pair of numbers is in the order of the terminations.", "The slab is bare and stoichiometric. A learned potential (PET-OMat) chose its cut and starting positions, from which r²SCAN relaxed it, with its middle held. A reconstruction may have been missed, and no other thickness was tried.", "The remaining notes are on the crystal's structure and ground state.", "r²SCAN puts the magnetic metals Cr, Fe and Co too low in energy beside many of their compounds, so one that has been made can seem unstable, most of all where that element is among its competing phases.", "r²SCAN can give a metal moments that are too large, or that the real one lacks, and can choose the wrong order."], "structure": {"cell": {"a": 7.839, "b": 3.545, "c": 4.971, "beta": 106.89}, "sites": [["Fe", "4i", 0.3406, 0, 0.1814], ["Ni", "2a", 0, 0, 0], ["Ni", "2c", 0, 0, 0.5], ["Ni", "4i", 0.3319, 0, 0.6742]], "relaxed_in": "r²SCAN", "starting_structure": "a calculated one from the Alexandria database", "slab": {"atoms": 18, "thickness_A": 14.3, "surface_cell": {"a": 3.54, "b": 4.3, "gamma": 114.3}}}, "values": {"mean_surface_energy_J_per_m2": 2.66, "work_function_eV": [3.92, 4.28], "mean_tensile_surface_stress_averaged_over_directions_N_per_m": 2.1, "outer_atoms_move_out_from_slab_middle_A": [{"Fe": -0.08}, {"Ni": -0.13}], "moment_within_spheres_of_topmost_atoms_μB": [{"Fe": 3.26, "Ni": 0.78}, {"Fe": 3.21, "Ni": 0.85}], "their_moment_within_spheres_in_the_crystal_μB": [{"Fe": 3.11, "Ni": 0.79}, {"Fe": 3.11, "Ni": 0.83}]}, "ground_state": {"method": "r²SCAN", "program": "dft", "energy_above_hull_meV_per_atom": 23, "magnetic_order": "ferromagnetic"}, "notes_on_the_results": {"notes": ["Another cut of this face gives 2.69 J/m².", "The remaining notes are on the crystal's structure and ground state.", "Another structure of this formula, one from Alexandria in space group I4_1/amd, lies 8 meV per atom below the crystal."]}, "run_times": {"this_property": ["The learned potential PET-OMat, first guess at the structure, which DFT may not use (6 atoms): 16 s on 4 vCPUs (AMD EPYC).", "The learned potential PET-OMat, screening and relaxations of candidate slabs, 3 runs (at most 96 atoms): from 20 s (1 face) to 2.0 min (14 faces) on 16 vCPUs (Intel Xeon), summing to 2.7 min.", "r²SCAN relaxation in a fixed cell, 4 runs (spin-polarised, cell with vacuum, 4 steps): from 55 s (18 atoms, 88 k-points) to 2.6 min (36 atoms, 48 k-points) on 16 vCPUs (Intel Xeon), summing to 7.8 min.", "r²SCAN single point, 8 runs (spin-polarised): from 37 s (6 atoms, 3,584 k-points) to 3.1 min (36 atoms, 99 k-points, cell with vacuum) on 16 vCPUs (Intel Xeon), summing to 13 min.", "Together these used 6.3 vCPU-hours.", "These runs were for 4 cuts of its faces together."]}}